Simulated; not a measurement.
{"material": "amorphous Si₅₇Sr₃₅Al₈ oxynitride with 36% N", "family": "silicate glasses and oxynitrides", "design": {"base": "Si", "second": "Sr", "second_percent": 35, "third": "Al", "third_percent": 8, "fourth": null, "fourth_percent": 0, "nitrogen": 36}, "nominal_atomic_percent": {"Al": 3.38, "N": 20.77, "O": 36.93, "Si": 24.11, "Sr": 14.8}, "method": "One cell of this glass, which learned potentials quenched from the melt and DFT then relaxed. One cell's values scatter about the glass's. Springs kept the hot anions from pairing. So fast a quench leaves more disorder than a real glass has, and the composition may really crystallise or unmix. VASP then calculated the cells in r²SCAN+rVV10 at one k-point, without spin. A cell counts as relaxed if no force is over 0.15 eV/Å. A learned potential proposes how the ions follow a strain or a field, and directions in which it slides are pinned. That can leave one cell's modulus a fifth too high. The moduli are Voigt's averages, an upper bound. Neighbours are counted within 1.32 times the cation's usual distance to its three nearest anions, and their means are over the cations. The mean bond length averages each kind of bond's median. The formation energy is from the elements' crystals and molecules, whose runs had their own cutoff and k-meshes, with no correction. The electrons' responses are plain r²SCAN's. The spectrum is of independent electrons on a finer mesh, with the empty bands raised by HSE06's shift. Tauc's line is fitted where α is 30,000 to 200,000 per cm, and no gap is given where it ends well below the cells' lowest transitions. The index is at 633 nm, from ε∞ in a finite field, with that spectrum's dispersion.", "check_against_measurements": {"summary": "Against measurements on dense films and bulk glasses of oxides and oxynitrides, this method's mean error, and its root-mean-square error in a change, were: density 1% low and 5% (45 cases); Young's modulus 18% low and 21% (29 cases); index 1% high and 3% (34 cases); dielectric constant κ 3% low and 37% (76 cases); Tauc gap 13% low and 23% (31 cases, and 1 with no value). Over amorphous materials of all sorts, they were 1% high and 2% for 50 bond lengths, and 1% high and 13% for 53 coordination numbers. No formation energy or thermal conductivity was compared.", "properties": {"density": {"bar": "met", "least_change_taken_as_resolved": "12%"}, "Young's modulus": {"bar": "missed, with an error in a change of 21% (23% among films), against a bar of 11% and 64% for predicting no change", "least_change_taken_as_resolved": "26%"}, "refractive index": {"bar": "missed, with an error in a change of 4.1% among films, against a bar of 3.5% and 19% for predicting no change", "least_change_taken_as_resolved": "7%"}, "dielectric constant κ": {"bar": "missed, with an error in a change of 37% (45% among films), against a bar of 15% and 90% for predicting no change", "least_change_taken_as_resolved": "45%"}, "Tauc gap": {"bar": "missed, with an error in a change of 23%, against a bar of 9% and 39% for predicting no change", "least_change_taken_as_resolved": "26%"}, "mean bond length": {"bar": "missed, with an error in a change of 2.7% among films, against a bar of 2% and 22% for predicting no change", "least_change_taken_as_resolved": "4%"}, "mean coordination number": {"bar": "missed, with an error in a change of 13% (15% among films), against a bar of 10% and 69% for predicting no change", "least_change_taken_as_resolved": "17%"}}}, "atoms_in_the_cell": {"Al": 3, "N": 21, "O": 38, "Si": 25, "Sr": 15}, "density_g_per_cm3": 3.484, "youngs_modulus_gpa": 85.05, "mean_coordination": 4.86, "mean_bond_length_angstrom": 2.133, "formation_energy_ev_per_atom": -2.44, "static_dielectric_constant": 10.272, "refractive_index": 1.768, "tauc_gap_ev": 4.766, "bulk_modulus_gpa": 68.644, "shear_modulus_gpa": 32.876, "electronic_dielectric_constant": 3.05, "hse06_gap_between_levels_at_gamma_ev": 3.039, "failures": [], "structure_from_the_learned_potential": {"cubic_cell_side_angstrom": 11.279, "positions_angstrom": {"Al": [[3.542, 11.217, 8.241], [8.676, 3.385, 7.068], [10.728, 0.711, 7.659]], "N": [[3.403, 11.231, 3.836], [6.234, 3.732, 3.744], [1.081, 3.08, 7.08], [9.082, 10.906, 5.23], [8.639, 4.22, 5.377], [5.954, 11.209, 0.177], [7.306, 9.68, 9.808], [2.698, 7.033, 4.379], [5.948, 1.003, 8.811], [10.87, 5.655, 10.552], [6.541, 8.631, 1.204], [10.585, 8.595, 5.738], [2.802, 1.515, 9.048], [2.182, 6.64, 1.641], [10.96, 1.931, 4.405], [0.232, 1.306, 9.229], [2.422, 6.274, 10.024], [9.507, 1.798, 6.774], [5.216, 1.565, 5.303], [0.322, 5.776, 8.043], [9.209, 7.326, 9.029]], "O": [[0.017, 4.83, 5.486], [3.34, 4.489, 0.752], [4.632, 6.811, 0.186], [1.52, 1.558, 2.467], [9.19, 4.469, 8.391], [2.521, 7.91, 6.97], [10.263, 1.698, 1.615], [8.269, 1.894, 4.106], [8.461, 10.566, 1.013], [8.082, 9.188, 7.199], [10.16, 8.7, 2.944], [0.797, 0.568, 6.418], [2.443, 5.211, 6.381], [6.291, 3.736, 0.921], [2.271, 2.328, 4.843], [8.135, 8.093, 4.53], [7.011, 2.999, 7.451], [9.956, 6.396, 4.068], [8.255, 4.272, 2.604], [1.987, 10.366, 8.793], [0.235, 3.904, 2.451], [10.238, 10.334, 7.768], [5.479, 3.68, 9.334], [1.785, 11.249, 0.036], [4.322, 8.078, 2.485], [10.721, 8.339, 11.041], [1.906, 9.122, 2.698], [6.569, 7.41, 8.453], [4.591, 6.336, 6.463], [3.721, 10.954, 6.542], [9.373, 6.31, 6.626], [1.3, 3.783, 9.643], [6.109, 6.085, 2.262], [5.754, 10.208, 5.036], [3.973, 2.454, 2.945], [8.679, 6.523, 0.35], [7.886, 2.653, 10.043], [4.599, 10.132, 9.193]], "Si": [[0.945, 4.779, 6.801], [1.608, 0.344, 9.784], [9.833, 5.957, 8.146], [6.635, 4.572, 2.217], [0.002, 2.335, 2.694], [2.72, 1.412, 3.534], [9.841, 7.045, 10.65], [7.814, 8.434, 8.69], [6.629, 2.533, 9.013], [9.745, 8.052, 4.348], [1.419, 2.472, 8.661], [4.502, 11.231, 5.136], [7.972, 3.512, 4.053], [3.053, 6.026, 0.326], [5.956, 10.906, 9.773], [9.521, 1.241, 5.121], [5.198, 2.5, 4.006], [3.074, 6.745, 5.972], [5.482, 7.439, 1.509], [2.694, 7.709, 2.833], [7.16, 9.88, 0.293], [9.538, 9.727, 6.387], [1.007, 5.465, 9.668], [0.88, 2.009, 5.683], [9.791, 5.435, 5.332]], "Sr": [[10.871, 6.342, 1.856], [0.498, 8.481, 8.455], [7.811, 1.62, 0.978], [3.695, 10.248, 1.378], [7.659, 9.945, 3.272], [1.608, 9.557, 5.145], [6.945, 5.505, 10.306], [4.211, 2.584, 11.107], [6.33, 7.867, 5.885], [11.0, 10.168, 1.281], [10.265, 3.218, 10.671], [2.432, 4.661, 3.106], [4.569, 3.879, 7.063], [4.141, 7.718, 8.887], [7.087, 0.405, 6.701]]}}, "structure_relaxed_by_dft": {"cubic_cell_side_angstrom": 11.265, "positions_angstrom": {"Al": [[3.525, 11.189, 8.226], [8.653, 3.393, 7.073], [10.707, 0.717, 7.669]], "N": [[3.402, 11.215, 3.82], [6.211, 3.751, 3.758], [1.094, 3.071, 7.077], [9.065, 10.898, 5.247], [8.591, 4.244, 5.382], [5.958, 11.189, 0.184], [7.298, 9.669, 9.795], [2.656, 6.995, 4.348], [5.924, 1.005, 8.811], [10.872, 5.679, 10.536], [6.528, 8.629, 1.212], [10.582, 8.594, 5.756], [2.802, 1.502, 9.035], [2.187, 6.627, 1.604], [10.945, 1.932, 4.402], [0.23, 1.316, 9.239], [2.446, 6.261, 9.983], [9.496, 1.811, 6.774], [5.216, 1.554, 5.305], [0.327, 5.762, 8.025], [9.21, 7.339, 9.018]], "O": [[11.257, 4.799, 5.485], [3.338, 4.466, 0.727], [4.644, 6.792, 0.175], [1.508, 1.578, 2.459], [9.168, 4.475, 8.396], [2.499, 7.889, 6.94], [10.236, 1.685, 1.629], [8.245, 1.892, 4.123], [8.464, 10.538, 1.013], [8.065, 9.167, 7.188], [10.2, 8.714, 2.963], [0.786, 0.567, 6.418], [2.44, 5.188, 6.343], [6.261, 3.702, 0.934], [2.271, 2.336, 4.826], [8.147, 8.1, 4.521], [6.992, 2.992, 7.447], [9.959, 6.401, 4.069], [8.245, 4.237, 2.593], [1.972, 10.344, 8.787], [0.217, 3.915, 2.432], [10.205, 10.329, 7.788], [5.46, 3.68, 9.335], [1.81, 11.237, 0.046], [4.32, 8.042, 2.492], [10.701, 8.349, 11.053], [1.915, 9.106, 2.673], [6.567, 7.383, 8.445], [4.58, 6.335, 6.437], [3.707, 10.921, 6.526], [9.363, 6.318, 6.627], [1.299, 3.786, 9.639], [6.124, 6.076, 2.244], [5.752, 10.185, 5.021], [3.969, 2.442, 2.92], [8.66, 6.511, 0.341], [7.867, 2.659, 10.046], [4.588, 10.108, 9.181]], "Si": [[0.943, 4.762, 6.785], [1.604, 0.346, 9.778], [9.827, 5.958, 8.148], [6.622, 4.551, 2.22], [11.255, 2.343, 2.697], [2.715, 1.41, 3.517], [9.831, 7.055, 10.639], [7.805, 8.421, 8.685], [6.611, 2.531, 9.013], [9.761, 8.056, 4.358], [1.424, 2.471, 8.662], [4.497, 11.216, 5.124], [7.948, 3.51, 4.061], [3.065, 6.008, 0.298], [5.942, 10.891, 9.765], [9.511, 1.244, 5.128], [5.189, 2.491, 4.002], [3.056, 6.724, 5.938], [5.479, 7.425, 1.502], [2.688, 7.682, 2.808], [7.158, 9.861, 0.294], [9.523, 9.718, 6.398], [1.015, 5.467, 9.648], [0.884, 2.008, 5.678], [9.764, 5.437, 5.329]], "Sr": [[10.872, 6.389, 1.857], [0.502, 8.466, 8.409], [7.811, 1.609, 0.989], [3.716, 10.211, 1.36], [7.656, 9.948, 3.27], [1.616, 9.538, 5.11], [6.911, 5.498, 10.296], [4.208, 2.549, 11.104], [6.344, 7.832, 5.871], [11.005, 10.197, 1.286], [10.253, 3.247, 10.697], [2.43, 4.63, 3.058], [4.574, 3.879, 7.069], [4.141, 7.701, 8.826], [7.068, 0.411, 6.697]]}}, "run_times": ["melt and quench on the learned potential PET-MAD-S 1.6 (with VASP's single points, to correct its pressure), 6 runs (97 to 104 atoms): 3,644 to 7,431 s each on 4 vCPUs (AMD EPYC, Intel Xeon).", "r²SCAN+rVV10 relaxation in VASP, 6 runs (97 to 104 atoms): 260 to 1,908 s each on 16 vCPUs (AMD EPYC, Intel Xeon).", "r²SCAN response to a field in VASP, 4 runs (97 to 104 atoms): 1,197 to 3,197 s each on 16 vCPUs (AMD EPYC, Intel Xeon).", "r²SCAN+rVV10 force constants in VASP, 4 runs (97 to 104 atoms): 532 to 775 s each on 16 vCPUs (AMD EPYC, Intel Xeon).", "r²SCAN+rVV10 elastic constants in VASP, 6 runs (97 to 104 atoms): 666 to 1,323 s each on 16 vCPUs (AMD EPYC, Intel Xeon).", "HSE06 levels in VASP, 4 runs (97 to 104 atoms): 185 to 257 s each on 16 vCPUs (AMD EPYC, Intel Xeon).", "r²SCAN optical spectrum in VASP, 4 runs (97 to 104 atoms): 630 to 2,192 s each on 16 vCPUs (AMD EPYC, Intel Xeon)."]}